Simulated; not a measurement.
{"material": "amorphous SiO₂/largely crystalline HfO₂ with an oxide layer of 75% Nb and 25% La", "family": "dipole layers between amorphous silica and largely crystalline hafnia", "design": {"dopant": "Nb", "codopant": "La", "share": 25}, "added_cations_1e14_per_cm2": {"La": 1.81, "Nb": 5.44}, "method": "Learned potentials made this structure. NEP89 quenched the two films, and PET-MAD relaxed them, and then, with every mass set to 25 u, melted the middle of the stack at 5000 K, held it at 3200 K for 4.5 ps, cooled it to 1400 K in 9 ps and then to 100 K, and relaxed it. r²SCAN at 500 eV (PAW, Γ point, dipole correction) then relaxed it for up to 12 steps, towards 0.12 eV/Å. Atoms tagged 0 stayed where the potentials put them, and those tagged 2 moved as one body. The undoped stacks' and crystalline oxides' values were calculated beforehand in the DFT code, with the same PAW files. A threshold shift is the vacuum step of a blank, which is the same stack with a layer of HfO₂, less this stack's.", "check_against_measurements": "This method missed its check: for six elements, differences between mean shifts were 0.32 V off, where 0.25 was allowed and predicting no change gives 0.44. That supports a large change's direction, and not its size. The other quantities are unchecked. No measured shift was compared for Nb.", "limits": "There is no silicon channel, gate metal or fixed charge, and the layer was put at the interface by hand. The potentials have no explicit long-range electrostatics. PET-MAD's energies favour large dipoles more than r²SCAN's do, so it probably exaggerates differences between layers. The slab's free faces can set its gap. The melt's height is fixed by an assumed volume for each oxide, which the added thickness mostly repeats.", "note": "This is one small glass. Its step scatters from glass to glass by 0.6 to 1.2 V, depending on the layer, so only the mean of many is a prediction. A state's shares are as the DFT code divides it among the atoms, and another division would give other shares.", "zero_of_the_shifts": "The blank only adds HfO₂ to HfO₂, which should shift nothing, yet its vacuum step lies 0.26 ± 0.05 V from that of the stack with no layer, for an unknown cause. So the zero of these shifts is unsure by about that much, and those from the blank were mostly more negative than the measured ones. This layer's mean shift is negative from the blank and positive from the stack with no layer, so the calculation doesn't show which way it moves a threshold.", "threshold_shift_of_all_cells_V": {"mean": -0.256, "standard_error": 0.071, "cells": 127, "mean_from_the_stack_with_no_layer": 0.009}, "r2SCAN": {"vacuum_step_hafnia_less_silica_eV": -2.675, "slab_gap_eV": 2.402, "highest_filled_state_shares": {"Si": 0.04, "O": 0.94, "Hf": 0.0, "Nb": 0.0, "La": 0.02}, "lowest_empty_state_shares": {"Si": 0.0, "O": 0.32, "Hf": 0.06, "Nb": 0.62, "La": 0.0}, "threshold_shift_V": 1.434, "largest_force_left_eV_per_angstrom": 0.333, "dopants": {"La": {"effective_coordination_number": 4.26, "oxygen_bond_angstrom": 2.34, "share_of_its_oxygens_on_Si": 0.56, "share_of_its_oxygens_on_Hf": 0.0}, "Nb": {"effective_coordination_number": 4.86, "oxygen_bond_angstrom": 1.935, "share_of_its_oxygens_on_Si": 0.27, "share_of_its_oxygens_on_Hf": 0.5}}, "Si_O_Si_bridges": 39, "oxygens_on_one_Si": 18, "O_O_bonds": 0}, "structure_from_the_learned_potentials": {"cell_angstrom": [10.5, 10.5, 30.0], "elements": "Si Si O O O O Si Si O Si Si Si O O Si O O O O O Si Si Si O Si Si O O Si Si O Si O O O O O Si Si O O O O O O O O O O O Si O Si O O O Si O O O Si O O O O O O O O Si Si O O O O O Hf Hf Hf O O O Hf O O O O O Hf O Hf O Hf O O O O Hf O O Hf O Hf Hf Hf O O Hf Hf O Hf O O O O O Hf O O O O O Hf Hf Hf O Hf O Hf O O O O O O Hf O O O O O Hf O Hf O Nb O La O O O O Nb O O Nb O O O O O Nb O Nb Nb O O O La O", "tags": "11101110100010000010101010011111000100001110011001001010010111100110010111211111121212222121212112221222111211222212111221212112221111222222112111111111111111111111111111", "positions_angstrom": [[0.434, 0.222, 10.975], [8.247, 0.936, 9.342], [1.976, 5.77, 9.708], [2.651, 1.291, 7.32], [3.974, 6.619, 12.459], [7.743, 1.36, 18.812], [4.735, 5.334, 11.959], [8.625, 1.405, 6.21], [8.736, 5.946, 11.377], [2.862, 2.906, 7.25], [1.826, 6.92, 8.603], [10.411, 3.842, 6.161], [0.579, 3.512, 13.571], [6.499, 3.457, 7.484], [7.624, 4.631, 7.528], [4.256, 3.054, 6.329], [7.015, 5.874, 6.704], [8.949, 10.359, 5.788], [6.096, 5.597, 11.073], [7.37, 8.236, 5.662], [0.382, 2.996, 12.037], [3.783, 0.12, 7.357], [2.561, 4.301, 10.064], [3.461, 9.398, 6.326], [7.516, 5.91, 10.376], [7.291, 8.768, 8.868], [8.755, 1.414, 7.854], [4.442, 1.132, 16.478], [7.882, 2.457, 19.981], [8.027, 2.206, 11.958], [10.494, 0.62, 18.66], [5.646, 3.111, 13.925], [2.096, 7.242, 5.457], [6.136, 8.044, 7.978], [7.091, 1.838, 5.724], [8.423, 0.751, 12.59], [9.135, 4.276, 7.073], [0.604, 6.722, 5.944], [6.324, 7.329, 6.515], [3.176, 3.6, 8.709], [0.638, 1.407, 12.038], [0.528, 9.341, 11.789], [7.567, 1.987, 10.388], [7.843, 4.937, 9.091], [9.776, 2.42, 5.578], [7.465, 7.668, 10.064], [1.594, 8.344, 9.31], [1.421, 3.504, 6.744], [3.222, 7.095, 7.78], [9.3, 3.184, 11.769], [3.409, 7.758, 6.302], [8.639, 8.682, 7.909], [3.898, 0.398, 17.803], [4.869, 7.239, 5.793], [3.276, 9.131, 11.242], [10.0, 7.893, 5.679], [8.78, 8.806, 6.261], [1.622, 0.332, 9.899], [7.026, 10.352, 9.116], [7.003, 2.875, 13.028], [10.045, 3.17, 14.79], [7.034, 0.859, 15.709], [1.327, 3.622, 10.888], [5.224, 0.85, 7.133], [3.758, 9.966, 8.818], [9.14, 9.625, 16.189], [3.827, 4.371, 11.023], [0.204, 5.249, 5.324], [0.657, 6.54, 7.562], [2.621, 9.536, 9.876], [5.748, 2.313, 6.612], [9.504, 0.23, 10.123], [6.211, 6.256, 20.959], [4.168, 2.722, 20.838], [8.002, 2.519, 24.671], [5.351, 3.214, 18.457], [4.367, 7.993, 20.732], [2.793, 3.262, 19.45], [0.367, 7.82, 20.398], [1.881, 6.412, 17.445], [9.353, 2.457, 20.648], [2.752, 6.024, 24.664], [5.592, 4.286, 20.416], [10.444, 2.522, 24.614], [7.68, 4.088, 19.88], [8.004, 6.018, 24.666], [2.745, 9.523, 24.668], [10.397, 7.774, 22.657], [9.148, 7.771, 24.244], [4.968, 7.821, 18.821], [6.562, 9.519, 23.143], [1.487, 2.371, 20.948], [9.149, 0.768, 24.246], [0.956, 4.103, 19.176], [7.675, 4.266, 22.854], [8.817, 4.255, 14.913], [1.124, 9.579, 21.06], [3.896, 0.77, 24.244], [5.148, 0.769, 22.659], [7.677, 0.766, 22.858], [9.886, 4.664, 20.418], [5.148, 7.768, 22.657], [3.896, 7.772, 24.241], [3.898, 4.271, 24.245], [6.327, 7.593, 17.015], [3.699, 9.778, 20.868], [6.242, 9.307, 21.002], [1.312, 6.024, 23.138], [7.615, 7.925, 20.347], [3.982, 5.021, 19.542], [6.562, 6.018, 23.142], [7.676, 7.77, 22.856], [5.148, 4.269, 22.661], [10.399, 0.77, 22.658], [7.812, 3.314, 17.076], [10.445, 6.023, 24.611], [6.459, 1.867, 17.282], [6.547, 5.527, 17.466], [3.056, 9.53, 17.546], [2.426, 7.774, 22.849], [2.427, 0.773, 22.852], [3.07, 1.314, 18.875], [6.561, 2.516, 23.144], [4.735, 4.579, 17.058], [1.309, 9.523, 23.138], [2.794, 3.945, 17.398], [0.281, 0.86, 20.546], [10.44, 9.523, 24.613], [1.312, 2.522, 23.14], [2.751, 2.523, 24.669], [6.572, 2.214, 20.975], [10.283, 5.942, 16.148], [9.546, 4.992, 18.218], [9.124, 9.243, 20.384], [5.187, 9.519, 24.611], [9.149, 4.267, 24.241], [5.193, 2.519, 24.617], [5.194, 6.023, 24.617], [7.997, 9.519, 24.676], [2.427, 4.272, 22.854], [0.932, 5.942, 21.036], [4.825, 0.822, 20.557], [10.398, 4.268, 22.655], [9.345, 9.62, 18.141], [0.039, 7.028, 13.528], [0.881, 4.793, 17.314], [4.344, 6.592, 16.718], [2.39, 8.096, 13.006], [9.496, 1.651, 14.783], [5.344, 0.33, 18.629], [5.013, 4.433, 13.291], [9.067, 6.517, 20.47], [10.07, 7.711, 15.174], [0.102, 8.175, 18.461], [3.594, 9.676, 14.202], [5.076, 10.462, 14.742], [6.565, 9.912, 13.753], [4.857, 1.716, 13.886], [8.96, 8.916, 13.942], [7.952, 6.927, 15.948], [1.176, 8.357, 15.494], [8.364, 5.037, 16.622], [5.621, 3.513, 15.581], [8.313, 0.126, 14.448], [3.156, 7.672, 17.902], [5.526, 9.101, 16.143], [0.431, 3.374, 16.168], [7.58, 8.372, 18.418], [9.16, 8.077, 11.842], [2.584, 7.615, 19.732]]}, "structure_after_r2SCAN": {"cell_angstrom": [10.5, 10.5, 30.0], "elements": "Si Si O O O O Si Si O Si Si Si O O Si O O O O O Si Si Si O Si Si O O Si Si O Si O O O O O Si Si O O O O O O O O O O O Si O Si O O O Si O O O Si O O O O O O O O Si Si O O O O O Hf Hf Hf O O O Hf O O O O O Hf O Hf O Hf O O O O Hf O O Hf O Hf Hf Hf O O Hf Hf O Hf O O O O O Hf O O O O O Hf Hf Hf O Hf O Hf O O O O O O Hf O O O O O Hf O Hf O Nb O La O O O O Nb O O Nb O O O O O Nb O Nb Nb O O O La O", "tags": "11101110100010000010101010011111000100001110011001001010010111100110010111211111121212222121212112221222111211222212111221212112221111222222112111111111111111111111111111", "positions_angstrom": [[0.393, 0.117, 10.933], [8.241, 0.947, 9.34], [1.931, 5.748, 9.697], [2.651, 1.291, 7.32], [4.114, 6.599, 12.611], [8.503, 1.363, 18.911], [4.851, 5.341, 11.987], [8.625, 1.405, 6.21], [8.867, 6.002, 11.334], [2.862, 2.906, 7.25], [1.826, 6.92, 8.603], [10.411, 3.842, 6.161], [1.01, 3.474, 13.447], [6.499, 3.457, 7.484], [7.624, 4.631, 7.528], [4.256, 3.054, 6.329], [7.015, 5.874, 6.704], [8.949, 10.359, 5.788], [6.246, 5.661, 11.192], [7.37, 8.236, 5.662], [0.638, 2.879, 11.974], [3.783, 0.12, 7.357], [2.658, 4.346, 10.034], [3.461, 9.398, 6.326], [7.604, 5.962, 10.368], [7.291, 8.768, 8.868], [8.755, 1.414, 7.854], [5.148, 1.145, 16.572], [8.674, 2.476, 20.075], [8.249, 2.412, 11.91], [11.229, 0.676, 18.783], [6.0, 3.193, 13.866], [2.096, 7.242, 5.457], [6.136, 8.044, 7.978], [7.091, 1.838, 5.724], [8.61, 1.068, 12.769], [9.135, 4.276, 7.073], [0.604, 6.722, 5.944], [6.324, 7.329, 6.515], [3.176, 3.6, 8.709], [0.701, 1.264, 12.05], [0.417, 9.178, 11.641], [7.665, 2.043, 10.418], [7.843, 4.937, 9.091], [9.776, 2.42, 5.578], [7.518, 7.699, 10.089], [1.634, 8.335, 9.316], [1.421, 3.504, 6.744], [3.222, 7.095, 7.78], [9.601, 3.246, 11.65], [3.409, 7.758, 6.302], [8.639, 8.682, 7.909], [4.59, 0.44, 17.906], [4.869, 7.239, 5.793], [3.278, 9.23, 11.241], [10.0, 7.893, 5.679], [8.78, 8.806, 6.261], [1.569, 0.303, 9.858], [7.026, 10.352, 9.116], [7.329, 3.27, 12.922], [10.721, 3.266, 14.837], [7.687, 0.884, 15.801], [1.597, 3.455, 10.847], [5.224, 0.85, 7.133], [3.758, 9.966, 8.818], [9.693, 9.478, 16.397], [3.959, 4.565, 10.904], [0.204, 5.249, 5.324], [0.657, 6.54, 7.562], [2.607, 9.553, 9.851], [5.748, 2.313, 6.612], [9.455, 0.235, 10.151], [7.021, 6.287, 21.08], [4.979, 2.724, 20.919], [8.829, 2.557, 24.783], [6.007, 3.258, 18.508], [5.135, 7.977, 20.844], [3.599, 3.327, 19.526], [1.17, 7.861, 20.498], [2.584, 6.489, 17.547], [10.147, 2.479, 20.744], [3.579, 6.061, 24.776], [6.368, 4.305, 20.515], [11.27, 2.56, 24.726], [8.439, 4.093, 19.966], [8.831, 6.055, 24.778], [3.572, 9.56, 24.78], [11.224, 7.812, 22.769], [9.975, 7.809, 24.356], [5.697, 7.863, 18.941], [7.388, 9.556, 23.255], [2.284, 2.455, 21.069], [9.976, 0.806, 24.358], [1.747, 4.167, 19.256], [8.502, 4.303, 22.966], [9.491, 4.326, 15.027], [1.93, 9.624, 21.171], [4.722, 0.808, 24.356], [5.974, 0.807, 22.771], [8.504, 0.804, 22.97], [10.717, 4.678, 20.52], [5.975, 7.806, 22.769], [4.722, 7.81, 24.353], [4.725, 4.309, 24.357], [7.048, 7.638, 17.156], [4.513, 9.776, 21.026], [7.058, 9.353, 21.124], [2.139, 6.062, 23.25], [8.417, 7.929, 20.502], [4.737, 5.093, 19.785], [7.389, 6.056, 23.254], [8.503, 7.808, 22.968], [5.974, 4.307, 22.773], [11.226, 0.808, 22.77], [8.379, 3.34, 17.116], [11.271, 6.061, 24.723], [7.146, 1.821, 17.416], [7.25, 5.566, 17.62], [3.742, 9.573, 17.663], [3.252, 7.812, 22.961], [3.254, 0.811, 22.964], [3.766, 1.354, 18.977], [7.388, 2.554, 23.256], [5.467, 4.63, 17.074], [2.136, 9.561, 23.25], [3.542, 4.043, 17.504], [1.121, 0.913, 20.64], [11.267, 9.561, 24.725], [2.139, 2.56, 23.252], [3.577, 2.56, 24.781], [7.387, 2.219, 21.092], [10.918, 6.031, 16.359], [10.264, 4.886, 18.309], [9.911, 9.26, 20.531], [6.013, 9.556, 24.723], [9.976, 4.305, 24.353], [6.019, 2.556, 24.729], [6.021, 6.06, 24.729], [8.824, 9.557, 24.788], [3.253, 4.31, 22.966], [1.749, 5.97, 21.15], [5.634, 0.815, 20.69], [11.225, 4.306, 22.767], [10.049, 9.669, 18.316], [0.241, 7.056, 13.717], [1.602, 4.859, 17.39], [5.07, 6.651, 16.836], [2.631, 8.213, 13.053], [10.19, 1.742, 14.951], [6.047, 0.342, 18.737], [5.03, 4.268, 13.205], [9.887, 6.526, 20.555], [10.613, 7.834, 15.366], [0.852, 8.247, 18.585], [4.363, 9.544, 14.212], [5.793, 10.382, 14.8], [7.318, 9.672, 13.891], [5.586, 1.644, 13.947], [9.997, 9.355, 14.034], [8.575, 6.91, 15.998], [1.8, 8.336, 15.527], [9.041, 5.061, 16.745], [6.126, 3.73, 15.455], [8.991, 0.316, 14.478], [3.887, 7.721, 18.002], [6.212, 9.138, 16.312], [1.256, 3.534, 16.092], [8.326, 8.351, 18.583], [9.058, 8.02, 12.196], [3.344, 7.655, 19.854]]}, "run_times": ["melt and quench of 2 cells with the learned potential PET-MAD, 64 runs (170 atoms): 2,543 to 5,488 s each on 4 vCPUs (AMD EPYC, Intel Xeon).", "r²SCAN relaxation, 128 runs (170 atoms): 110 to 845 s each on 16 vCPUs (AMD EPYC, Intel Xeon).", "HSE06 single point, 4 runs (170 atoms): 463 to 545 s each on 16 vCPUs (AMD EPYC)."]}